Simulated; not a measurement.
{"formula": "Cu3SbS4", "space_group": "P-43m", "property": "plasma frequency and Fermi velocity", "method": {"name": "r²SCAN", "program": "The DFT code and BoltzTraP2 26.3.1", "known_error": "In our tests on 28 metals, its plasma frequencies missed the measured ones by 13% in the median and were mostly too high, most of all in the magnets Fe and FeSn, at 1.7 and 2.6 times the measured."}, "notes": ["BoltzTraP2 interpolated the bands from 60 irreducible k-points. The sums over the Fermi surface are at 300 K, without spin–orbit coupling. The plasma frequency is Drude's, unscreened. All electrons are taken to have one mean free path λ, which isn't calculated. Correlations that make electrons heavier are left out.", "The remaining notes are on the crystal's structure and ground state.", "r²SCAN puts Cu's and Ag's filled d levels too high, so such a compound's gap is typically 0.6 to 1.1 eV too narrow, and can close."], "structure": {"cell": {"a": 5.371}, "sites": [["Cu", "3c", 0, 0.5, 0.5], ["Sb", "1a", 0, 0, 0], ["S", "4e", 0.2636, 0.2636, 0.2636]], "relaxed_in": "r²SCAN", "starting_structure": "a calculated one from the Alexandria database"}, "values": {"plasma_frequency_eV": 1.87, "rms_fermi_velocity_1e5_m_per_s": 3.42, "resistivity_times_mean_free_path_1e-16_ohm_m2": 52.3}, "ground_state": {"method": "r²SCAN", "program": "dft", "energy_above_hull_meV_per_atom": 18, "magnetic_order": "none"}, "notes_on_the_results": {"notes": ["On their own k-mesh, these sums have 0.22 states per eV and atom at the Fermi level."]}, "run_times": {"this_property": ["r²SCAN single point with band energies, 2 runs (8 atoms, 500 k-points): 17 s (bands at 28 k-points) and 22 s (bands at 60 k-points) on 4 vCPUs (AMD EPYC).", "r²SCAN single point with band energies (8 atoms, 500 k-points, bands at 320 k-points): 17 s on 16 vCPUs (AMD EPYC).", "BoltzTraP2, band interpolation and Boltzmann transport, 2 runs (8 atoms, 4 bands): 2 s (28 irreducible k-points) and 2 s (60 irreducible k-points) on 4 vCPUs (Intel Xeon).", "Together these used 7.4 vCPU-minutes."]}}